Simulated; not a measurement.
{"material": "amorphous Ge₂₃In₇S₄₀Se₃₀", "family": "selector and phase-change alloys", "design": {"base": "S", "second": "In", "second_percent": 7, "third": "Se", "third_percent": 30, "fourth": "Ge", "fourth_percent": 23}, "nominal_atomic_percent": {"Ge": 23.0, "In": 7.0, "S": 40.0, "Se": 30.0}, "method": "One cell of this glass, which learned potentials quenched from the melt and DFT then relaxed. One cell's values scatter about the glass's. The melts were cooled under a load, which was chosen to bring six trial glasses near their measured densities. So fast a quench leaves more disorder than a real glass has, and the composition may really crystallise or unmix. VASP then calculated the cells in r²SCAN+rVV10 at one k-point, without spin. A cell counts as relaxed if no force is over 0.15 eV/Å. A learned potential proposes how the ions follow a strain or a field, and directions in which it slides are pinned. That can leave one cell's modulus a fifth too high. The moduli are Voigt's averages, an upper bound. Neighbours are counted within 0.4 Å of the sum of their covalent radii but not across four-membered rings, and their means are over the atoms. The mean bond length averages each kind of bond's median. The formation energy is from the elements' crystals and molecules, whose runs had their own cutoff and k-meshes, with no correction. The electrons' responses are plain r²SCAN's. The spectrum is of independent electrons on a finer mesh, with the empty bands raised by HSE06's shift. Tauc's line is fitted where α is 100,000 to 400,000 per cm. The index is at 1550 nm, from that spectrum alone. The index leaves out the defects' absorption, below the Tauc gap or under 0.25 eV in r²SCAN. A nearly gapless cell's index can be a fifth from the others'.", "check_against_measurements": {"summary": "Against measurements on chalcogenide films and glasses, this method's mean error, and its root-mean-square error in a change, were: density 3% low and 4% (32 cases, and 1 with no value); Young's modulus 14% low and 20% (32 cases); index 7% high and 11% (18 cases); dielectric constant κ 4% high and 24% (8 cases, and 2 with no value); Tauc gap 22% low and 29% (27 cases). Over amorphous materials of all sorts, they were 1% high and 2% for 50 bond lengths, and 1% high and 13% for 53 coordination numbers. Between like materials the Tauc gap did no better than predicting no change. There were too few cases to judge dielectric constant κ. No formation energy or thermal conductivity was compared.", "properties": {"density": {"bar": "met", "least_change_taken_as_resolved": "10%"}, "Young's modulus": {"bar": "missed, with an error in a change of 20%, against a bar of 13% and 44% for predicting no change", "least_change_taken_as_resolved": "22%"}, "refractive index": {"bar": "missed, with an error in a change of 11%, against a bar of 3.5% and 22% for predicting no change", "least_change_taken_as_resolved": "13%"}, "mean bond length": {"bar": "missed, with an error in a change of 2.7% among films, against a bar of 2% and 22% for predicting no change", "least_change_taken_as_resolved": "4%"}, "mean coordination number": {"bar": "missed, with an error in a change of 13% (15% among films), against a bar of 10% and 69% for predicting no change", "least_change_taken_as_resolved": "17%"}}, "failed": {"Tauc gap, between like materials": "an error in a change of 29%, against a bar of 9% and 24% for predicting no change"}}, "atoms_in_the_cell": {"Ge": 23, "In": 6, "S": 40, "Se": 30}, "density_g_per_cm3": 3.369, "youngs_modulus_gpa": 16.571, "mean_coordination": 2.646, "mean_bond_length_angstrom": 2.339, "formation_energy_ev_per_atom": -0.247, "static_dielectric_constant": 8.528, "refractive_index": 2.227, "tauc_gap_ev": 2.154, "bulk_modulus_gpa": 12.361, "shear_modulus_gpa": 6.49, "electronic_dielectric_constant": 5.003, "hse06_gap_between_levels_at_gamma_ev": 0.945, "failures": [], "structure_from_the_learned_potential": {"cubic_cell_side_angstrom": 14.27, "positions_angstrom": {"Ge": [[10.31, 6.19, 0.211], [5.927, 13.842, 14.053], [7.684, 11.009, 12.243], [12.216, 3.011, 7.554], [2.726, 5.382, 1.567], [13.813, 12.308, 0.204], [14.239, 8.132, 11.799], [1.825, 9.789, 0.201], [6.627, 7.157, 9.534], [8.913, 9.959, 8.956], [0.064, 2.373, 10.231], [8.005, 7.158, 12.781], [4.641, 7.343, 7.363], [4.483, 7.807, 1.249], [5.478, 13.253, 10.458], [12.456, 4.473, 2.421], [1.058, 2.975, 1.533], [0.298, 1.112, 12.881], [1.527, 8.039, 8.503], [13.544, 5.592, 9.51], [3.986, 0.09, 7.204], [12.012, 11.763, 8.497], [11.066, 11.595, 2.171]], "In": [[10.862, 0.033, 6.101], [10.972, 7.822, 3.68], [5.102, 14.004, 4.155], [7.847, 13.072, 7.7], [9.256, 10.723, 4.597], [6.513, 7.451, 4.255]], "S": [[7.312, 14.239, 9.81], [12.072, 10.929, 0.29], [6.424, 6.194, 11.518], [2.79, 7.325, 2.668], [10.867, 4.818, 3.986], [11.605, 4.708, 8.879], [13.066, 1.328, 8.747], [13.895, 6.128, 2.898], [13.659, 3.694, 5.929], [8.97, 10.982, 2.13], [6.188, 5.778, 7.83], [13.682, 7.417, 8.241], [13.364, 2.853, 12.189], [1.374, 0.719, 10.951], [6.052, 1.629, 0.687], [11.471, 4.297, 0.442], [7.672, 9.234, 13.595], [4.977, 8.6, 9.193], [2.632, 6.392, 7.491], [5.554, 11.941, 2.893], [7.256, 10.683, 7.745], [6.251, 8.68, 2.153], [2.904, 13.802, 5.371], [11.095, 7.935, 1.254], [10.289, 2.361, 6.717], [1.008, 4.187, 9.34], [4.844, 8.616, 5.618], [12.897, 14.078, 13.52], [9.423, 11.094, 10.818], [3.902, 9.269, 13.929], [13.401, 2.443, 2.48], [0.645, 12.547, 2.15], [12.567, 13.866, 4.413], [13.336, 6.087, 11.659], [0.922, 4.867, 0.349], [8.761, 7.771, 9.331], [10.527, 13.434, 8.457], [6.056, 0.375, 6.449], [2.713, 3.594, 2.902], [0.774, 2.211, 5.667]], "Se": [[13.788, 12.558, 7.094], [3.783, 12.711, 8.878], [8.095, 12.958, 13.557], [3.24, 2.113, 8.203], [2.1, 8.297, 10.795], [0.314, 8.014, 14.133], [6.448, 1.587, 2.851], [8.672, 13.189, 5.17], [4.661, 5.639, 0.278], [1.293, 10.456, 2.466], [1.275, 11.569, 13.024], [7.987, 5.802, 0.469], [2.064, 10.068, 7.362], [2.733, 3.105, 6.166], [7.86, 3.929, 5.118], [12.323, 9.508, 11.35], [13.255, 11.478, 10.513], [9.205, 3.44, 3.278], [4.615, 0.332, 12.225], [11.875, 10.449, 4.114], [5.553, 11.037, 11.323], [11.369, 13.963, 2.573], [1.974, 1.218, 0.269], [5.99, 4.939, 4.171], [8.873, 8.203, 5.243], [10.259, 6.792, 12.164], [4.401, 12.583, 1.135], [13.118, 6.882, 4.822], [10.956, 9.813, 7.699], [0.146, 10.531, 6.111]]}}, "structure_relaxed_by_dft": {"cubic_cell_side_angstrom": 14.363, "positions_angstrom": {"Ge": [[10.394, 6.274, 0.213], [5.856, 13.714, 13.92], [7.696, 10.97, 12.284], [12.327, 3.061, 7.58], [2.72, 5.559, 1.554], [13.803, 12.515, 0.284], [14.34, 8.262, 11.791], [1.678, 9.97, 0.244], [6.713, 7.187, 9.568], [9.004, 10.007, 9.039], [0.057, 2.404, 10.281], [8.08, 7.158, 12.835], [4.728, 7.37, 7.393], [4.419, 8.079, 1.363], [5.445, 13.191, 10.474], [12.547, 4.578, 2.43], [1.078, 3.094, 1.542], [0.259, 1.179, 12.987], [1.578, 8.086, 8.478], [13.691, 5.631, 9.573], [3.992, 14.354, 7.316], [12.086, 11.886, 8.596], [11.081, 11.712, 2.252]], "In": [[10.941, 0.085, 6.175], [11.098, 7.919, 3.642], [5.409, 13.975, 4.504], [8.012, 13.127, 7.899], [9.332, 10.747, 4.722], [6.619, 7.461, 4.256]], "S": [[7.258, 14.286, 9.977], [12.089, 11.094, 0.347], [6.52, 6.187, 11.548], [2.698, 7.494, 2.707], [10.927, 4.925, 3.969], [11.746, 4.717, 8.989], [13.199, 1.361, 8.745], [13.986, 6.232, 2.877], [13.766, 3.75, 5.947], [9.0, 10.999, 2.224], [6.328, 5.841, 7.814], [13.822, 7.435, 8.259], [13.436, 2.916, 12.233], [1.308, 0.707, 11.044], [5.863, 1.133, 1.019], [11.569, 4.384, 0.441], [7.681, 9.232, 13.663], [5.071, 8.64, 9.218], [2.735, 6.383, 7.604], [5.947, 12.186, 2.613], [7.343, 10.742, 7.824], [6.213, 8.939, 2.262], [3.114, 13.692, 5.365], [11.204, 8.05, 1.195], [10.377, 2.441, 6.754], [1.056, 4.203, 9.404], [4.912, 8.626, 5.625], [12.923, 14.308, 13.692], [9.433, 11.215, 10.893], [3.861, 9.654, 14.217], [13.507, 2.533, 2.469], [0.566, 12.694, 2.226], [12.601, 13.995, 4.429], [13.521, 6.171, 11.721], [0.958, 4.949, 0.303], [8.857, 7.835, 9.477], [10.575, 13.577, 8.571], [6.116, 0.474, 6.724], [2.775, 3.738, 2.868], [0.74, 2.241, 5.623]], "Se": [[13.847, 12.667, 7.171], [3.832, 12.576, 8.858], [8.031, 12.892, 13.719], [3.065, 1.926, 8.291], [2.094, 8.52, 10.773], [0.385, 8.08, 14.135], [7.147, 0.457, 2.615], [8.7, 13.247, 5.294], [4.608, 5.993, 0.227], [1.071, 10.552, 2.505], [1.148, 11.753, 13.163], [8.055, 5.919, 0.514], [2.066, 9.97, 7.085], [2.705, 3.004, 6.241], [7.86, 3.791, 4.877], [12.381, 9.593, 11.434], [13.233, 11.634, 10.668], [9.353, 3.523, 3.105], [4.451, 0.154, 12.241], [11.935, 10.569, 4.178], [5.536, 11.015, 11.435], [11.341, 14.082, 2.633], [1.959, 1.31, 0.272], [6.044, 4.957, 3.966], [8.979, 8.19, 5.265], [10.339, 6.812, 12.242], [4.402, 12.596, 1.227], [13.215, 6.958, 4.827], [11.053, 9.924, 7.782], [0.02, 10.602, 6.157]]}}, "run_times": ["melt and quench on a learned NEP in LAMMPS, and an anneal on PET-MAD-S 1.6, 6 runs (99 to 101 atoms): 728 to 849 s each on 4 vCPUs (Intel Xeon).", "r²SCAN+rVV10 relaxation in VASP, 6 runs (99 to 101 atoms): 244 to 12,829 s each on 16 vCPUs (AMD EPYC, Intel Xeon).", "r²SCAN response to a field in VASP, 3 runs (99 to 101 atoms): 1,960 to 2,627 s each on 16 vCPUs (AMD EPYC).", "r²SCAN+rVV10 force constants in VASP, 3 runs (99 to 101 atoms): 409 to 1,166 s each on 16 vCPUs (AMD EPYC, Intel Xeon).", "r²SCAN+rVV10 elastic constants in VASP, 6 runs (99 to 101 atoms): 1,334 to 5,867 s each on 16 vCPUs (AMD EPYC).", "HSE06 levels in VASP, 4 runs (99 to 101 atoms): 189 to 2,837 s each on 16 vCPUs (AMD EPYC).", "r²SCAN optical spectrum in VASP, 4 runs (99 to 101 atoms): 641 to 1,178 s each on 16 vCPUs (AMD EPYC).", "r²SCAN response to a field in VASP, with no result: 154 s on 16 vCPUs (AMD EPYC)."]}